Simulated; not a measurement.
{"formula": "Sr5(BO3)3Cl", "space_group": "C222_1", "property": "band gap under pressure", "method": {"name": "r²SCAN, from cells of slightly less and more volume with the shape and atoms relaxed, at 0 K", "program": "dft", "known_error": "In our tests of r²SCAN on nine mostly stiff crystals without moments, the gap's dE/d ln V was on average 1.0 eV from the measured one and its dE/dP 7 meV per GPa, though a soft crystal's error per GPa can be many times that."}, "notes": ["The remaining notes are on the crystal's structure and ground state.", "The gap in r²SCAN is typically 20 to 30% too narrow, by our tests."], "structure": {"cell": {"a": 10.015, "b": 14.205, "c": 7.429}, "sites": [["Sr", "4a", 0.2391, 0, 0], ["Sr", "4b", 0, 0.3655, 0.25], ["Sr", "4b", 0, 0.6378, 0.25], ["Sr", "8c", 0.1333, 0.1284, 0.5633], ["B", "4a", 0.6298, 0, 0], ["B", "8c", 0.1971, 0.212, 0.971], ["O", "4a", 0.4909, 0, 0], ["O", "8c", 0.1178, 0.1471, 0.8852], ["O", "8c", 0.1459, 0.2994, 0.0135], ["O", "8c", 0.1703, 0.3097, 0.5105], ["O", "8c", 0.1957, 0.4997, 0.1624], ["Cl", "4b", 0, 0.0528, 0.25]], "relaxed_in": "r²SCAN", "starting_structure": "a measured one from the Crystallography Open Database"}, "values": {"gap_slope_with_pressure_meV_per_GPa": 57.4, "gap_slope_with_log_volume_eV": -4.51, "least_direct_gap_slope_with_log_volume_eV": -4.87, "hydrostatic_bulk_modulus_GPa": 78.6}, "ground_state": {"method": "r²SCAN", "program": "dft", "energy_above_hull_meV_per_atom": 0, "band_gap_eV": 4.59, "magnetic_order": "none"}, "notes_on_the_results": {"notes": ["With 2% less and more volume (steps of 0.02 in ln V), and the shape and atoms relaxed, the pressure changes by +1.65 and −1.50 GPa, which is a bulk modulus of 78.6 GPa. Each 1% of volume changes a by 0.22%, b by 0.46% and c by 0.32%.", "The r²SCAN gap changes by +90 meV when squeezed and by −90 meV when stretched, so dE/d ln V is −4.51 eV and dE/dP is 57.4 meV per GPa.", "The least direct gap changes by +97 meV when squeezed and by −98 meV when stretched, so its dE/d ln V is −4.87 eV and its dE/dP is 61.9 meV per GPa."]}, "run_times": {"this_property": ["r²SCAN relaxation in a fixed cell, 6 runs (36 atoms, 72 k-points): from 36 s (3 steps) to 57 s (4 steps) on 16 vCPUs (AMD EPYC), summing to 4.9 min.", "r²SCAN single point with band energies, 3 runs (36 atoms, 3×3×3 k-mesh, bands at 31 k-points): 23 to 25 s each on 16 vCPUs (AMD EPYC), summing to 71 s.", "Together these used 97 vCPU-minutes."]}}